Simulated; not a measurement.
{"formula": "CsAgThS3", "space_group": "Cmcm", "property": "refractive index and optical absorption", "method": {"name": "r²SCAN+rVV10 by independent particles, moved to HSE06's gap, without excitons, local fields, phonons or spin–orbit coupling", "program": "dft", "known_error": "In our tests on 54 crystals with direct gaps over 1.2 eV, it missed the refractive index measured below the gap by 3% on average, while Abbe numbers were about a quarter too high, and absorption near the edge was often only half the measured."}, "notes": ["The onsets share the error of HSE06's gap. In our tests on 80 compounds of Cu or Ag, HSE06 missed the measured gap by 0.35 eV on average, and was usually too narrow.", "Coordinates of k are in the reciprocal axes of the conventional cell.", "The remaining notes are on the crystal's structure and ground state.", "r²SCAN+rVV10 puts Cu's and Ag's filled d levels too high, so such a compound's gap is typically 0.6 to 1.1 eV too narrow, and can close."], "structure": {"cell": {"a": 4.207, "b": 15.063, "c": 10.738}, "sites": [["Cs", "4c", 0, 0.259, 0.25], ["Ag", "4c", 0, 0.5426, 0.25], ["Th", "4a", 0, 0, 0], ["S", "4c", 0, 0.9435, 0.25], ["S", "8f", 0, 0.3801, 0.5433]], "relaxed_in": "r²SCAN+rVV10", "starting_structure": "a calculated one from the Open Quantum Materials Database"}, "values": {"refractive_index_at_long_wavelengths": 2.29, "electronic_permittivity": 5.24, "refractive_index_at_589_nm": 2.41, "refractive_index_at_589_nm_by_polarisation": {"along a": 2.48, "along b": 2.27, "along c": 2.47}, "birefringence_at_long_wavelengths": 0.168, "birefringence_at_589_nm": 0.209, "abbe_number": 14, "onset_of_direct_absorption_at_1_per_μm_eV": 3.59, "onset_above_band_gap_eV": 0.27, "onset_of_direct_absorption_at_10_per_μm_eV": 3.94, "direct_absorption_at_589_nm_per_μm": 0, "efficiency_of_an_ideal_solar_cell_0.5_μm_thick_by_direct_absorption_percent": 1.1}, "ground_state": {"method": "r²SCAN+rVV10", "program": "dft", "energy_above_hull_meV_per_atom": 0, "magnetic_order": "none"}, "notes_on_the_results": {"notes": ["Every transition is moved up by 0.54 eV, which makes the least direct gap 3.35 eV, as in HSE06. The band gap in HSE06 is 3.32 eV, and without phonons nothing is absorbed between the two.", "The transition across r²SCAN+rVV10's least direct gap, at a point near k = (0, 1, 0.21), is forbidden or nearly so: its Kane energy 2|p|²/m is under 0.01 eV. The first transition at that point whose mean Kane energy is 1 eV or more lies 0.76 eV higher.", "Some polarisation reaches 1 per μm at 3.48 eV, and at 3.69 eV all of them do, a spread of 0.21 eV. By axis, it is first reached at 3.48 eV along a, 3.69 eV along b and 3.69 eV along c.", "Up to 10 eV, the mean ε₂, smoothed by 0.1 eV, has peaks of 8.4 at 4.6 eV and 5.7 at 8.3 eV."]}, "run_times": {"this_property": ["HSE06 single point with band energies (12 atoms, 48 k-points, bands at 3 k-points): 80 s on 16 vCPUs (Intel Xeon).", "r²SCAN+rVV10 single point with independent-particle optics (12 atoms, 81 k-points, 143 bands, k·p interpolation between the k-points): 89 s on 4 vCPUs (Intel Xeon).", "r²SCAN+rVV10 single point with independent-particle optics (12 atoms, 81 k-points, 1 k-point for the optics, 50 empty bands): 44 s on 4 vCPUs (Intel Xeon).", "Together these used 30 vCPU-minutes."]}}